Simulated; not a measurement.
{"formula": "K3Ag2CoF9", "space_group": "P-1", "property": "relaxed structure and formation energy", "method": {"name": "r²SCAN+U (U = 2.3 eV on Co)", "program": "dft", "known_error": "On oxides and halides with a U in our tests, it missed measured formation enthalpies by 0.03 eV per atom and volumes by 1% on average. Its competing phases and elements may have used any of our builds. Put on one zero, their energies agreed within 0.13 meV per atom in nine of ten, but about one magnetic run in fifty ended in another state."}, "notes": ["A learned potential took the relaxation's first steps, and DFT finished it. No distortion of lower symmetry was looked for, except any that an order of spins or orbitals brings, so the crystal may be unstable against one.", "The hull is built from a list of measured and predicted phases of these elements, in the same method. Most of those were relaxed by a learned potential and then loosely by DFT, which in a few left the potential's cell as it was.", "The energies of the metals with a U, and of O₂, F₂ and Cl₂, each have a shift that is fitted to measured formation enthalpies.", "In our tests on fluorides of Cr and Co, the method favoured the metal's higher valence by about 0.2 eV per metal atom, which bears on the energy above the hull.", "A label such as K1 counts that element's sites, in the structure's order.", "The formation energy is relative to bcc K, fcc Ag, Co's fitted energy and F₂'s fitted energy.", "Our list of phases has no other structure of this formula, so none was compared.", "r²SCAN+U can choose the wrong magnetic order, or give one to a crystal that really has none.", "With a U, an order of the d orbitals can distort a crystal far more than it really does."], "caution": "Some of these results are doubtful; see the notes after them.", "structure": {"cell": {"a": 5.911, "b": 5.946, "c": 7.412, "alpha": 88.83, "beta": 88.47, "gamma": 61.67}, "sites": [["K", "1a", 0, 0, 0], ["K", "2i", 0.3281, 0.328, 0.7027], ["Ag", "2i", 0.3421, 0.3291, 0.1878], ["Co", "1b", 0, 0, 0.5], ["F", "1c", 0, 0.5, 0], ["F", "1d", 0.5, 0, 0], ["F", "1e", 0.5, 0.5, 0], ["F", "2i", 0.17, 0.7023, 0.3441], ["F", "2i", 0.2238, 0.1317, 0.3993], ["F", "2i", 0.2397, 0.8235, 0.6813]], "relaxed_in": "r²SCAN+U (U = 2.3 eV on Co)", "before_relaxation": {"source": "a calculated one from the Alexandria database", "space_group": "P-3m1", "cell": {"a": 6.078, "c": 7.422}, "sites": [["K", "1a", 0, 0, 0], ["K", "2d", "1/3", "2/3", 0.3138], ["Ag", "2d", "1/3", "2/3", 0.8154], ["Co", "1b", 0, 0, 0.5], ["F", "3e", 0.5, 0, 0], ["F", "6i", 0.1469, 0.8531, 0.6463]]}}, "values": {"formation_energy_eV_per_atom": -2.261, "energy_above_hull_meV_per_atom": 14, "band_gap_eV": 0.0, "states_at_fermi_level_per_eV_per_atom": 0.09, "unenhanced_sommerfeld_coefficient_mJ_per_K2_per_mol_of_atoms": 0.21, "density_g_per_cm3": 4.08, "volume_Å3_per_atom": 15.28, "magnetic_order": "antiferromagnetic", "kind_of_order_is_decided_in_this_method": false, "net_moment_μB_per_formula_unit": 0.0, "dimensions_of_bonding": 3, "is_polar": false, "nearest_neighbours_Å": {"Co–F": 1.88, "Ag–F": 2.15, "K–F": 2.68}, "neighbours": {"K1": "10 F at 2.68 to 3.04 Å [2 more F at 3.52 Å]", "K2": "11 F at 2.74 to 3.41 Å [1 more F at 3.60 Å]", "Ag": "6 F at 2.15 to 2.42 Å [AgF₆ octahedron, uneven bonds, angles 81 to 103°]", "Co": "6 F (2 at 1.88, 2 at 1.95 and 2 at 1.96 Å) [CoF₆ octahedron]", "F1, F2 and F3": "2 Ag at 2.15 to 2.28 Å (180° apart) and 4 K at 2.77 to 3.04 Å", "F4": "1 Co at 1.95 Å, 1 Ag at 2.28 Å (Co–F–Ag 172°) and 4 K at 2.90 to 3.29 Å", "F5 and F6": "1 Co at 1.88 to 1.96 Å, 1 Ag at 2.23 to 2.42 Å and 3 K (2 at 2.68 to 2.86 and 1 at 3.29 to 3.41 Å)"}, "shortest_distances_of_other_pairs_Å": {"K–Ag": 3.53, "K–Co": 3.7, "K–K": 3.95}, "lowest_mixture_of_other_formulas": [{"formula": "K2CoF5", "space_group": "C2/m", "share_of_atoms": 0.533, "formation_energy_eV_per_atom": -2.688, "structure_is_by_analogy": true}, {"formula": "KAgF3", "space_group": "Pnma", "share_of_atoms": 0.333, "formation_energy_eV_per_atom": -2.057, "structure_is_from": "the Materials Project"}, {"formula": "AgF", "space_group": "P6_3/mmc", "share_of_atoms": 0.133, "formation_energy_eV_per_atom": -1.169, "structure_is_from": "our own calculations"}], "energy_above_that_mixture_meV_per_atom": 14}, "notes_on_the_results": {"notes": ["The states at the Fermi level are averaged over about 0.1 eV. Its bands overlap so little that this average may be what gives it most of them, so they and the Sommerfeld coefficient are only rough.", "The crystal's relaxation began in space group P-3m1 with 15 atoms in the primitive cell, and didn't keep that symmetry.", "Through its 6 F, Ag shares corners with 3 Ag (Ag–F–Ag 180°) and 3 Co. Through its 6 F, Co shares corners with 6 Ag. That count leaves out K.", "The AgF in the mixture lies 20 meV per atom below a measured form, which is in space group Fm-3m (COD 9008598).", "The magnetic order is undecided, since the lowest states are too close to rank with confidence.", "Against the structure on which the magnetic orders were first compared, the lowest one's relaxation strains the crystal by up to 1.2% and shifts atoms by up to 0.28 Å.", "Occupations of the d shells' natural orbitals, out of 1 for each spin, with U = 2.3 eV on Co: Co, majority 1.00 × 3, 0.99 × 2 and minority 1.00, 0.38, 0.20, 0.13, 0.09.", "The electrons with a U may settle in several states, and this is the lowest that a search found in this cell. The orbitals with a U have less symmetry than the starting structure, and the atoms were free to follow.", "Any gap is under 0.05 eV, as the valence and conduction bands touch or nearly do.", "The crystal comes out as a metal with its U, which suits insulators: a U favours moments, and an order of charges or orbitals that would open a gap can be missed."]}, "run_times": {"relaxation_and_ground_state": ["The learned potential PET-OMat, first guess at the structure, which DFT may not use (15 atoms): 9 s on 4 vCPUs (Intel Xeon).", "r²SCAN+U single point (15 atoms, 36 k-points, spin-polarised): 1.8 min on 4 vCPUs (AMD EPYC).", "r²SCAN+U search for the lowest filling of the orbitals, 4 runs (spin-polarised, light settings): from 92 s (15 atoms, 12 k-points) to 4.6 min (30 atoms, 8 k-points) on 4 vCPUs, summing to 12 min.", "r²SCAN+U single point, 9 runs (15 atoms): from 14 s to 31 s (both of those: 36 k-points, spin-polarised) on 4 vCPUs, summing to 3.6 min.", "r²SCAN+U single point, 25 runs (spin-polarised): from 10 s (15 atoms, 144 k-points, light settings) to 2.1 min (60 atoms, 96 k-points) on 16 vCPUs, summing to 14 min.", "r²SCAN+U relaxation, 7 runs: from 23 s (15 atoms, 180 k-points, 7 steps) to 5.0 min (15 atoms, 180 k-points, spin-polarised, 11 steps) on 16 vCPUs (Intel Xeon), summing to 18 min.", "r²SCAN+U single point, 5 runs (30 atoms, spin-polarised): from 2.0 min (192 k-points) to 11 min (539 k-points) on 16 vCPUs (Intel Xeon), summing to 29 min.", "r²SCAN+U relaxation (30 atoms, 96 k-points, spin-polarised, 8 steps): 2.9 min on 16 vCPUs (Intel Xeon).", "r²SCAN+U single point with band energies, 3 runs (30 atoms, 192 k-points, spin-polarised): from 61 s (bands at 30 k-points) to 3.3 min (bands at 326 k-points) on 16 vCPUs (Intel Xeon), summing to 6.0 min.", "Together these used 20 vCPU-hours."]}}